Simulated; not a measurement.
{"step": "CH2CHCCH2* + O* → CH2CCHCH* + OH*", "face": "Ru(10-15)", "about": "Part of a network of reactions for the thermal atomic layer deposition of Ru on itself. The slab was cut from the crystal at rev-vdW-DF2's lattice (a = 2.711, c = 4.276 Å), and is 7.2 Å thick, with its lowest 50% of atoms held. It has narrow (0001) terraces, between steps of both close-packed sorts. In rev-vdW-DF2's tests of this slab with Cl, CO and an adatom, a finer k-mesh than the energies' moved an energy of adsorption by up to 0.01 eV (0.6%), a wider cell (where the site was the same) by 0.01 eV (0.6%), and more held layers by 0.13 eV (7.0%), where the percentages are of those energies' mean size.", "method": "Plane-wave PAW DFT in our DFT code. rev-vdW-DF2 made the structures and vibrations, from starts that learned potentials proposed, and r²SCAN+rVV10, optB88-vdW and RPBE are single points on those structures. optB88-vdW is close kin to rev-vdW-DF2, so their agreement shows little, and RPBE has no dispersion, so it binds large fragments too weakly. A star marks what is adsorbed. Each fragment is alone in its cell on a clean face, where a film that grows is crowded and rough. Energies are electronic, with no zero-point energy unless they say so. The slab is Ru80, with its lowest 40 atoms held, in a cell of 1.35 nm² by 22.5 Å, with a dipole correction. Its k-mesh is 2×2 shifted for structures and 3×3 for energies, which are extrapolated from a Gaussian smearing of 0.2 eV. Each energy had a search for lower electronic states. rev-vdW-DF2's also tested for a magnet, and the other methods have spin only where it found one. Wavenumbers are with the slab held still, so by the reduced mass the stretch of a bond to one of its atoms is too low, by up to about half where that atom is much the lighter. Reactants and products are each at their lowest found, and apart, from runs that aren't among those timed here. Atoms count as bonded within 1.22 times the sum of their covalent radii plus 0.1 Å, and hollows of different stacking aren't told apart.", "search": "The learned potential PET-MAD began 18 scans and 40 guesses with the bonds half made, and refined the lowest, which it also tried at 24 other places. Another learned potential climbed from 32 copies of the lowest tops. DFT tried 3 of the lowest paths, and a lower one may exist. Moves between sites and conformers are taken to be faster than the step. One calculator jumped between all these structures, which is the likely cause of any warning on its trajectory's energy.", "known_errors": ["Against 15 barriers of small molecules on Ru, Rh, Ir and NiAl, derived from measurements (three are those of functionals that match molecular beams, one of them RPBE), the mean absolute error was 0.41 eV (46% of the mean size) in rev-vdW-DF2, 0.50 (55%) in r²SCAN+rVV10, 0.35 (39%) in optB88-vdW and 0.16 (18%) in RPBE. On average rev-vdW-DF2 put the 7 from the gas 0.56 eV (77%) too low, the 5 splittings on the surface 0.29 eV (31%) too low and the 3 recombinations 0.28 eV (22%) too high. In rev-vdW-DF2, 29 differences between them of over 0.2 eV (0.87 on average) were 58% off, and 86% had the right sign. So rev-vdW-DF2 missed our pass mark (0.2 eV and 25%, with differences under 50% off and 85% right in sign). RPBE met it. Trends between faces are barely tested. No measured case had a halogen, a precursor or a large ligand, or was on Mo or a silicide.", "A random 162 steps were searched again on PET-MAD alone, about three times as hard and from another seed. In rev-vdW-DF2 its top was over 0.1 eV lower (about 14% of a typical barrier) in 24, and that much higher in 11. Only 10 of the lower ones were converged saddles that lead to the products, and those were at most 0.5 eV lower.", "As a test of the program alone, VASP made r²SCAN+rVV10 single points on the same structures for 1099 steps of smaller fragments without spin. Its barriers differed from our DFT code's by a mean 0.004 eV (0.6% of their mean size), and by at most 0.03."], "outcome": "The top is a saddle that was converged on DFT's forces, with a negative curvature along its mode. DFT relaxations from its two sides gave the structures before and after it. Those could stop at 0.05 eV/Å, so either may be a shelf and no true minimum.", "top_above_the_reactants_eV": {"rev-vdW-DF2": 1.5, "r²SCAN+rVV10": 1.56, "optB88-vdW": 1.55, "RPBE": 1.84, "range": "0.34 eV, 21% of their mean size (0.06 eV without RPBE)"}, "reaction_energy_eV": {"rev-vdW-DF2": 0.04, "r²SCAN+rVV10": 0.02, "optB88-vdW": 0.03, "RPBE": 0.16, "range": "0.14 eV, of values near zero (0.02 eV without RPBE)", "signs": "too near zero to tell"}, "rates": {"about": "By transition-state theory, at kT/h over the highest in free energy of the top and the two sides, with no tunnelling, diffusion or count of equivalent paths. Where two fragments meet, a constant is per site, and is to be multiplied by both coverages. The adsorbate's atoms vibrate harmonically on a rigid slab, with imaginary modes and those under 50 cm⁻¹ raised to that, which understates the entropy of what is loosely bound.", "°C": [200, 300, 400], "forward": {"rev-vdW-DF2_zero_point_change_to_the_top_eV": -0.16, "rev-vdW-DF2_prefactor_over_the_top_at_300_°C_per_s": "5.4e+12", "log10_rate_constant_per_s": {"rev-vdW-DF2": [-1.6, 0.9, 2.7], "r²SCAN+rVV10": [-2.3, 0.4, 2.3], "optB88-vdW": [-2.2, 0.5, 2.4], "RPBE": [-5.2, -2.1, 0.2], "range": [3.6, 3.0, 2.5], "range_without_RPBE": [0.7, 0.5, 0.4]}}, "backward": {"rev-vdW-DF2_zero_point_change_to_the_top_eV": -0.16, "rev-vdW-DF2_prefactor_over_the_top_at_300_°C_per_s": "2.3e+12", "log10_rate_constant_per_s": {"rev-vdW-DF2": [-1.5, 0.9, 2.7], "r²SCAN+rVV10": [-2.4, 0.2, 2.0], "optB88-vdW": [-2.2, 0.4, 2.2], "RPBE": [-3.8, -1.0, 1.0], "range": [2.3, 1.9, 1.7], "range_without_RPBE": [0.9, 0.7, 0.7]}}}, "in_rev-vdW-DF2": {"apart": {"CH2CHCCH2*": "C to 1 Ru (×2); C to 3 Ru; C to 2 Ru; H to 1 Ru", "O*": "O to 2 Ru", "CH2CCHCH*": "C to 2 Ru (×3)", "OH*": "O to 2 Ru"}, "along_the_path": {"before": {"eV_against_the_top_on_the_structures_mesh": -0.73, "parting_C7–H9_Å": 1.1, "forming_H9–O10_Å": 2.31, "bonded": "C to 2 Ru (×2); C to 1 Ru (×2); O to 3 Ru"}, "top": {"eV_against_the_top_on_the_structures_mesh": 0.0, "parting_C7–H9_Å": 1.35, "forming_H9–O10_Å": 1.27, "bonded": "C to 2 Ru (×3); C to 1 Ru; O to 3 Ru"}, "after": {"eV_against_the_top_on_the_structures_mesh": -0.71, "parting_C7–H9_Å": 3.08, "forming_H9–O10_Å": 0.98, "bonded": "C to 2 Ru (×3); O to 3 Ru"}}, "at_the_top": {"bonds_to_the_slab_Å": {"C1–Ru(s)": [2.28, 2.41], "C4–Ru(s)": [2.08, 2.11], "C5–Ru(s)": [2.49], "C7–Ru(s)": [2.15, 2.23], "O10–Ru(s)": [2.09, 2.1, 2.27]}, "own_bonds_Å": {"C1–C4": 1.46, "C4–C5": 1.44, "C5–C7": 1.45, "C7–H9": 1.35}, "bader_charge_e": -1.47, "bader_charges_e": {"C1": -0.24, "C4": -0.27, "C5": -0.1, "C7": -0.45, "O10": -0.94}, "work_function_eV": {"clean": 4.87, "with_it": 4.65}, "d_band_centre_of_the_bonded_atoms_when_clean_eV": -1.43, "largest_move_of_a_slab_atom_Å": 0.11, "wavenumbers_cm-1": "1373i 144 225 237 258 301 326 355 419 481 545 567 581 618 635 822 889 893 998 1042 1094 1105 1194 1226 1347 1356 2740 2893 2971 2983", "structure_Å": "C1 0.00 0.00 1.26; H2 -0.46 -0.99 1.05; H3 0.34 0.09 2.30; C4 -0.68 1.14 0.66; C5 -0.49 2.42 1.30; H6 -0.09 2.41 2.33; C7 -1.03 3.67 0.80; H8 -0.97 4.53 1.50; H9 -2.38 3.61 0.86; O10 -3.65 3.54 0.86; Ru(s) 1.24 1.32 -0.12; Ru(s) 1.46 -1.36 -0.10; Ru(s) -1.15 1.05 -1.39; Ru(s) -1.43 3.79 -1.39; Ru(s) 0.87 4.02 -0.15; Ru(s) -3.79 4.89 -0.74; Ru(s) -3.53 2.20 -0.75; Ru(s) -5.74 3.31 -0.01"}}, "run_times": ["a search for a fragment's poses with the learned potential PET-MAD (89 atoms): 993 s on 16 vCPUs (Intel Xeon).", "a search for a step's saddles with the learned potential PET-MAD (90 atoms): 1,423 s on 16 vCPUs (Intel Xeon).", "rev-vdW-DF2 search for a saddle and its ends in our DFT code, with the learned potential PET-MAD choosing the steps, 2 runs (90 atoms): 763 to 1,267 s each on 16 vCPUs (Intel Xeon).", "rev-vdW-DF2 relaxation of a slab in our DFT code (80 atoms): 45 s on 16 vCPUs (AMD EPYC).", "rev-vdW-DF2 single point on a slab in our DFT code, with a search for lower electronic states, 3 runs (80 to 90 atoms): 29 to 601 s each on 16 vCPUs (AMD EPYC).", "r²SCAN+rVV10 single point on a slab in our DFT code, with a search for lower electronic states, 2 runs (80 to 90 atoms): 156 to 227 s each on 16 vCPUs (AMD EPYC).", "optB88-vdW single point on a slab in our DFT code, with a search for lower electronic states, 2 runs (80 to 90 atoms): 54 to 190 s each on 16 vCPUs (AMD EPYC, Intel Xeon).", "RPBE single point on a slab in our DFT code, with a search for lower electronic states, 2 runs (80 to 90 atoms): 37 to 132 s each on 16 vCPUs (AMD EPYC, Intel Xeon).", "searches for saddles and their ends with a learned potential, and not DFT (90 atoms): 13 s on one shared H100.", "rev-vdW-DF2 force constants of an adsorbate by finite differences in our DFT code, 2 runs (90 atoms): 783 to 834 s each on 16 vCPUs (AMD EPYC, Intel Xeon)."]}